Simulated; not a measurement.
{"formula": "Ba3NiIr2O9", "space_group": "P6_3/mmc", "property": "surface energy and work function", "of": {"face": "(1 0 -1 1)", "terminations": ["BaO, with BaO at 0.75 Å beneath it as cut", "Ni, with Ba2O6 at 1.21 Å beneath it as cut"]}, "method": {"name": "r²SCAN on a slab", "program": "dft", "known_error": "In our r²SCAN tests on four faces of Fe and Ni, work functions were 0.25 to 1.0 eV too low, and Fe's mean surface energy matched measurement; other magnets' are untested."}, "notes": ["The surface stress is rough: in our test on one face of a metal, it went from 0.8 to 1.9 N/m with the mesh and the thickness.", "The moments are sizes, for each element's outermost atoms, however deep those lie. Each is within a sphere whose radius is about 0.4 of its atom's shortest bond, so a change in that bond at the face changes the value by that alone.", "The cut isn't flat, but goes round some atoms.", "The cut breaks 25.4 Ba–O (2.88 to 2.94 Å), 4.6 Ni–O (2.05 Å) and 1.2 Ir–O (1.94 Å) bonds per nm², for the two new faces together.", "The slab's two sides differ, so its energy and stress are their means, and any pair of numbers is in the order of the terminations.", "The slab's atoms weren't shaken in DFT, so any distortion that orders the orbitals at the face may have been missed. In our tests with a U on six faces whose ions have a choice of orbitals, shaking lowered two surface energies, by 12 and 23%.", "The slab is bare and stoichiometric. A learned potential (PET-OMat) chose its cut and starting positions, from which r²SCAN relaxed it, with its middle held. A reconstruction may have been missed, and no other thickness was tried.", "The values leave out spin–orbit coupling.", "The remaining notes are on the crystal's structure and ground state.", "Without a U, r²SCAN can turn an insulating oxide or halide with moments into a metal.", "The magnetic orders were compared without spin–orbit coupling, which is strong on Ir, and can change which is lowest.", "r²SCAN can give a metal moments that are too large, or that the real one lacks, and can choose the wrong order."], "caution": "Some of these results are doubtful; see the notes after them.", "structure": {"cell": {"a": 5.751, "c": 14.201}, "sites": [["Ba", "2b", 0, 0, 0.25], ["Ba", "4f", "1/3", "2/3", 0.0855], ["Ni", "2a", 0, 0, 0], ["Ir", "4f", "1/3", "2/3", 0.6563], ["O", "6h", 0.5133, 0.0266, 0.25], ["O", "12k", 0.1697, 0.3394, 0.582]], "relaxed_in": "r²SCAN", "starting_structure": "a calculated one from the Materials Project", "slab": {"atoms": 90, "thickness_A": 14.1, "surface_cell": {"a": 5.75, "b": 15.32, "gamma": 79.2}}}, "values": {"mean_surface_energy_J_per_m2": 0.89, "work_function_eV": [3.08, 4.11], "mean_tensile_surface_stress_averaged_over_directions_N_per_m": 0.5, "outer_atoms_move_out_from_slab_middle_A": [{"Ba": -0.28, "O": -0.05}, {"Ni": -0.74}], "moment_within_spheres_of_topmost_atoms_μB": [{"Ir": 0.62, "Ni": 1.64}, {"Ir": 0.32, "Ni": 1.36}], "their_moment_within_spheres_in_the_crystal_μB": [{"Ir": 0.82, "Ni": 1.73}, {"Ir": 0.82, "Ni": 1.73}]}, "ground_state": {"method": "r²SCAN", "program": "dft", "energy_above_hull_meV_per_atom": 16, "magnetic_order": "ferromagnetic"}, "notes_on_the_results": {"notes": ["The slab was started in the crystal's magnetic order, and no other was tried, but the spins of some Ir atoms near a face turned over.", "In r²SCAN+U (U = 2.4 eV on Ni) the crystal is a metal. Here it's relaxed and cut without the U, which our slabs keep only for closed shells, or for magnets with a clear gap. The slab's d or f electrons may still have settled in other orbitals than the crystal's, which isn't checked directly.", "Another cut of this face gives 0.86 J/m², as the mean of its two sides.", "The remaining notes are on the crystal's structure and ground state.", "The Ir ions lie on a symmetry axis and, by a rough count from the net moment, may have their d level partly filled. Uniform strains that split it led to no clearly lower state, but no run started from a Jahn–Teller distortion that alternates from ion to ion. So r²SCAN could have missed a gap that needs such a distortion, or an order of the orbitals or charges.", "Spin–orbit coupling takes the ground state's density of states at the Fermi level from 0.48 to 0.29 per eV per atom."]}, "run_times": {"this_property": ["The learned potential PET-OMat, first guess at the structure, which DFT may not use (30 atoms): 10 s on 4 vCPUs (AMD EPYC).", "The learned potential PET-OMat, screening and relaxations of candidate slabs, 4 runs: from 1.7 min (at most 96 atoms, 1 face) to 4.5 min (at most 154 atoms, 6 faces) on 16 vCPUs, summing to 12 min.", "r²SCAN relaxation in a fixed cell, 5 runs (spin-polarised, cell with vacuum): from 52 s (30 atoms, 49 k-points, 7 steps) to 24 min (90 atoms, 21 k-points, 14 steps) on 16 vCPUs (AMD EPYC), summing to 53 min.", "r²SCAN single point, 9 runs (spin-polarised): from 45 s (30 atoms, 500 k-points) to 16 min (90 atoms, 40 k-points, cell with vacuum) on 16 vCPUs (AMD EPYC), summing to 53 min.", "Together these used 32 vCPU-hours.", "These runs were for 5 cuts of its faces together."]}}